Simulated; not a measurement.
{"title": "On amorphous SiO₂ with 4.1 F per nm², HBr hands one Br to one Si atom, and leaves with one of the surface's halogen atoms", "sort": "barrier of a ligand exchange", "process": "A model of a step in thermal atomic layer etching. Materials and reagents are varied systematically, so this pair needn't be a known or workable etch.", "equation": "F* + HBr → Br* + HF", "notation": "A star marks what is bound to the surface. Each gas is the one written molecule, though some would condense or form dimers, as those of Al and Ga do strongly.", "surface": "amorphous SiO₂ with 4.1 F per nm². The reacting atom is one of the top Si atoms, chosen for its bonds to F. It starts with 3 O and 1 F as neighbours, of which 1 F is terminal. Only paths that hand the ligand to that atom were searched.", "series": [{"series": "On fluorides and fluorinated surfaces, HBr hands one Br to a metal atom, and leaves with one of the surface's halogen atoms", "what_changes": "the surface", "here": "amorphous SiO₂ with 4.1 F per nm²"}, {"series": "On amorphous SiO₂ with 4.1 F per nm², a reagent hands one Br to one Si atom, and leaves with one of the surface's halogen atoms", "what_changes": "the reagent", "here": "HBr"}, {"series": "On amorphous SiO₂ with 4.1 F per nm², HL hands one L to one Si atom, and leaves with one of the surface's halogen atoms", "what_changes": "the ligand L", "here": "Br"}], "method": {"slab": "The slab was cut from a glass that the learned potential PET-MAD-S 1.6 quenched from the melt, and that r²SCAN+rVV10 relaxed to zero stress. Its lower part is held, and the cut bonds there are capped with H or OH. That potential chose which silanols to condense, and annealed the top, and r²SCAN+rVV10 then chose among several forms. F took the place of every silanol's OH, and one Si bears two. A search with that potential then led to a lower form of its top, which DFT confirmed and relaxed. For this record DFT relaxed all but the 43 held atoms of the slab's 95 (Si₂₉H₆O₅₄F₆), in a periodic cell of 12.05 by 12.04 Å at 91° (1.45 nm²) that is 27.5 Å high.", "dft": "Plane-wave PAW DFT, with a cutoff of 570 eV (around which the plane waves fade out), the Γ point alone, Gaussian smearing of 0.02 eV and a dipole correction. Each gas is one molecule in a box, at the same cutoff. Structures were converged on r²SCAN+rVV10's own forces, to 0.03 eV/Å unless a doubt says otherwise, by our optimiser, in which a learned potential only chooses the next point. Each energy is then a single point with a search for lower electronic states, magnetic ones included. The values in HSE06-D3(BJ), rev-vdW-DF2, RPBE and ωB97M-V are such single points on r²SCAN+rVV10's structures, and not those methods' own minima or saddles. RPBE has no dispersion term, so can put a state that dispersion binds, as it does a large adsorbed molecule, far too high.", "search": "Paths were searched with the potential PET-MAD (PET-MAD-S 1.6, learned from r²SCAN without spin), with D3(BJ) added. From 1 choice of reacting atoms it relaxed 224 poses with the bonds half made, tried to climb from 32 of them to saddles, and drove the bonds from 20 other starts, and found 52 paths, repeats included. 4 of the lowest paths were then tried in DFT. The record gives one that runs downhill from the gas if there is one, and otherwise the lowest, preferring those without side reactions. Each saddle has a negative curvature in DFT, and was followed down on both sides. A lower path, or another reaction altogether, may exist. Any barrier between the gas and the path's start wasn't searched for in DFT. Where a path's products lie above its saddle, it was ranked mostly by their energy in the potential. The potential also searched for deeper bound states, from about 30 starts in which the ligand had already passed. By the potential, none was deep enough for its rise to the products to exceed the path's largest.", "clusters": "A value “on a cluster” is the slab's in ωB97M-V, plus the named method's less ωB97M-V's on H4BrFO3Si, which is cut from each structure around the reacting atoms, with H on its 3 cut bonds. A gas is its own cluster. Those runs are the DFT code's, all-electron and scalar-relativistic, with the functionals in x2c-TZVPPall with added diffuse functions, and with no counterpoise correction. CCSD(T) is on restricted Hartree–Fock orbitals, with a frozen core and frozen natural orbitals, in x2c-TZVPPall, and MP2 adds the step to x2c-QZVPPall with diffuse functions, without extrapolating. Whatever the cluster leaves out, such as most of a molecule's binding by dispersion, stays the hybrid's. As a test of the cut, the change from r²SCAN+rVV10 to ωB97M-V in the barrier differs by 0.01 eV between cluster and slab, or 0% of that value.", "zero_point_terms": "They are harmonic, from the vibrations of 7 atoms at and around the reacting bonds, with all the others held.", "warnings": "The optimiser's points go through the program's interface for dynamics, which can warn of a trajectory's energy whenever the search jumps to an unrelated structure. A real change of electronic state at a given structure shows against its single point, and is then listed as a doubt."}, "known_errors": ["This sort missed our check against the temperatures at which chlorosilanes begin to exchange Cl for F on fluoride powders, which tests only an order. Over 14 cases, the path's highest point over the free reagent in r²SCAN+rVV10 put 16 of 22 like pairs (73%) in the measured order, where the mark was 75% and chance gives 50%. No other reagent or sort of surface was tested. Si(CH₃)₄, which doesn't react, lay above SiCl₄ on 5 of the 5 fluorides that have both values, where the mark was 5 of 6. No single step's measured barrier was found.", "A search with twice the effort and another seed led DFT to a highest saddle or a product over 0.1 eV lower in 8 of 28 repeated cases (by up to 1.19 eV), and to another sort of outcome in 3. On bare oxides alone, it found a lower one in 4 of 7. A finer k-mesh changed 14 cases' energies by 0.003 eV on average (0.4% of their mean size), and by at most 0.01.", "Molecules and crystals passed our check of the changes between like cases, against measured or tabulated enthalpies, which include the vibrations that these energies lack. r²SCAN+rVV10's mean errors, with their shares of the enthalpies' mean size, were 0.17 eV (5%) for 19 sublimations of halides, 0.10 eV (9%) for 13 gaseous dimers and adducts, 0.31 eV (33%) for 9 gas reactions that each exchange two to four F for Cl (half of it from InF₃ alone) and 0.33 eV (35%) for 4 reactions that form gaseous acetylacetonates. In the first two groups its values mostly lie above the enthalpies. On r²SCAN+rVV10's structures the four shares were 4, 8, 50 and 52% in HSE06-D3(BJ); 11, 10, 39 and 46% in rev-vdW-DF2; 43, 42, 41 and 53% in RPBE; 4, 5, 35 and 24% in ωB97M-V.", "Energies are electronic ones, extrapolated to no smearing, with no zero-point, thermal or entropy terms and no spin–orbit coupling. They hold for this slab and coverage, and the slab's size wasn't varied for this case."], "reacting_bonds": {"site_and_mechanism": "H goes to a terminal F of the same Si atom", "bonds_to_form": ["Br97–Si75", "H96–F90"], "bonds_to_break": ["H96–Br97"], "bonds_free_to_break_or_stay": ["F90–Si75"]}, "outcome": "One saddle was found on the path.", "values": [{"quantity": "barrier", "definition": "The energy of the saddle less that of the path's start.", "eV": {"r²SCAN+rVV10": 1.9, "CCSD(T) on a cluster": 2.22, "HSE06-D3(BJ)": 1.94, "rev-vdW-DF2": 1.8, "RPBE": 1.64, "ωB97M-V": 2.05}, "agreement": "The slab's 4 methods with dispersion span 0.25 eV, or 13% of r²SCAN+rVV10's value.", "zero_point_term_to_add_eV": {"r²SCAN+rVV10": -0.01}}, {"quantity": "saddle's energy from the gas", "definition": "The energy of the saddle less that of the reactants apart. It's negative where the saddle lies below the gas's level.", "eV": {"r²SCAN+rVV10": 1.56, "CCSD(T) on a cluster": 1.88, "HSE06-D3(BJ)": 1.57, "rev-vdW-DF2": 1.53, "RPBE": 1.88, "ωB97M-V": 1.7}, "agreement": "The slab's 4 methods with dispersion agree on the sign, and span 0.17 eV, or 11% of r²SCAN+rVV10's value. RPBE, without dispersion, has the same sign as r²SCAN+rVV10.", "zero_point_term_to_add_eV": {"r²SCAN+rVV10": 0.02}}, {"quantity": "reverse barrier", "definition": "The energy of the saddle less that of the path's end.", "eV": {"r²SCAN+rVV10": 1.12, "CCSD(T) on a cluster": 1.36, "HSE06-D3(BJ)": 1.2, "rev-vdW-DF2": 1.07, "RPBE": 1.26, "ωB97M-V": 1.25}, "agreement": "The slab's 4 methods with dispersion span 0.18 eV, or 16% of r²SCAN+rVV10's value.", "zero_point_term_to_add_eV": {"r²SCAN+rVV10": -0.06}}, {"quantity": "largest rise", "definition": "Each method's own largest rise from one state to a later one, between the reactants and the products, among the states that it calculated. In r²SCAN+rVV10 it's from the path's start to the saddle.", "eV": {"r²SCAN+rVV10": 1.9, "CCSD(T) on a cluster": 2.22, "HSE06-D3(BJ)": 1.94, "rev-vdW-DF2": 1.8, "RPBE": 1.88, "ωB97M-V": 2.05}, "agreement": "The slab's 4 methods with dispersion span 0.25 eV, or 13% of r²SCAN+rVV10's value.", "zero_point_term_to_add_eV": {"r²SCAN+rVV10": -0.01}}, {"quantity": "adsorption energy", "definition": "The energy of the path's start less that of the reactants apart. It's negative where the gas binds, before it reacts. Only places near the reacting sites were searched.", "eV": {"r²SCAN+rVV10": -0.34, "CCSD(T) on a cluster": -0.34, "HSE06-D3(BJ)": -0.38, "rev-vdW-DF2": -0.27, "RPBE": 0.24, "ωB97M-V": -0.35}, "agreement": "The slab's 4 methods with dispersion agree on the sign, and span 0.11 eV, or 32% of r²SCAN+rVV10's value. RPBE, without dispersion, has the opposite sign to r²SCAN+rVV10.", "zero_point_term_to_add_eV": {"r²SCAN+rVV10": 0.03}}, {"quantity": "reaction energy", "definition": "The energy of the products apart less that of the reactants apart. It's negative where the step releases energy. The surface after was relaxed from this path's end, and may not be in its lowest form.", "eV": {"r²SCAN+rVV10": 0.66, "CCSD(T) on a cluster": 0.67, "HSE06-D3(BJ)": 0.52, "rev-vdW-DF2": 0.6, "RPBE": 0.59, "ωB97M-V": 0.62}, "agreement": "The slab's 4 methods with dispersion agree on the sign, and span 0.14 eV, or 21% of r²SCAN+rVV10's value. RPBE, without dispersion, has the same sign as r²SCAN+rVV10.", "zero_point_term_to_add_eV": {"r²SCAN+rVV10": 0.03}}, {"quantity": "reaction energy before anything leaves", "definition": "The energy of the path's end less that of the reactants apart.", "eV": {"r²SCAN+rVV10": 0.44, "CCSD(T) on a cluster": 0.51, "HSE06-D3(BJ)": 0.37, "rev-vdW-DF2": 0.46, "RPBE": 0.62, "ωB97M-V": 0.45}, "agreement": "The slab's 4 methods with dispersion agree on the sign, and span 0.09 eV, or 20% of r²SCAN+rVV10's value. RPBE, without dispersion, has the same sign as r²SCAN+rVV10.", "zero_point_term_to_add_eV": {"r²SCAN+rVV10": 0.08}}, {"quantity": "desorption energy of what leaves", "definition": "The energy of the products apart less that of the path's end. It includes the surface's relaxation afterwards, and no barrier to it was searched for.", "eV": {"r²SCAN+rVV10": 0.22, "CCSD(T) on a cluster": 0.15, "HSE06-D3(BJ)": 0.15, "rev-vdW-DF2": 0.14, "RPBE": -0.03, "ωB97M-V": 0.17}, "agreement": "The slab's 4 methods with dispersion agree on the sign, and span 0.08 eV, or 36% of r²SCAN+rVV10's value.", "zero_point_term_to_add_eV": {"r²SCAN+rVV10": -0.05}}], "rate_constants": {"about": "log₁₀ of rates in s⁻¹ over one saddle at one site, by harmonic transition-state theory. Each takes its method's energies, and r²SCAN+rVV10's quantum vibrations of the atoms that the zero-point terms cover, with those under 50 cm⁻¹ raised to that. The spread is that of the methods with dispersion. It isn't the whole error, since tunnelling, other paths, anharmonic motion and the other atoms' entropy are left out. None is given where a barrier is too low for the theory, or from a molecule that the method binds by under 3kT. They haven't been checked against measurements, and aren't rates of growth or etching.", "tables": [{"of": "From the gas over the saddle. It's for a free site and an ideal gas at 1 Torr, and holds while adsorbed molecules mostly desorb again. None is given where they would mostly fill the site.", "rates": [{"celsius": 150, "log10_per_second": {"r²SCAN+rVV10": -16.4, "CCSD(T) on a cluster": -20.2, "HSE06-D3(BJ)": -16.5, "rev-vdW-DF2": -16.1, "RPBE": -20.2, "ωB97M-V": -18.0}, "spread_in_decades": 4.1}, {"celsius": 250, "log10_per_second": {"r²SCAN+rVV10": -12.8, "CCSD(T) on a cluster": -15.8, "HSE06-D3(BJ)": -12.9, "rev-vdW-DF2": -12.5, "RPBE": -15.9, "ωB97M-V": -14.1}, "spread_in_decades": 3.3}, {"celsius": 350, "log10_per_second": {"r²SCAN+rVV10": -10.3, "CCSD(T) on a cluster": -12.9, "HSE06-D3(BJ)": -10.4, "rev-vdW-DF2": -10.1, "RPBE": -12.9, "ωB97M-V": -11.4}, "spread_in_decades": 2.8}]}, {"of": "From the path's start over the saddle. The molecule can desorb instead, so this doesn't rank gases by how readily they react.", "rates": [{"celsius": 150, "log10_per_second": {"r²SCAN+rVV10": -11.0, "CCSD(T) on a cluster": -14.8, "HSE06-D3(BJ)": -11.5, "rev-vdW-DF2": -9.8, "RPBE": null, "ωB97M-V": -12.8}, "spread_in_decades": 5.0}, {"celsius": 250, "log10_per_second": {"r²SCAN+rVV10": -6.7, "CCSD(T) on a cluster": -9.8, "HSE06-D3(BJ)": -7.2, "rev-vdW-DF2": -5.8, "RPBE": null, "ωB97M-V": -8.2}, "spread_in_decades": 4.0}, {"celsius": 350, "log10_per_second": {"r²SCAN+rVV10": -3.8, "CCSD(T) on a cluster": -6.4, "HSE06-D3(BJ)": -4.2, "rev-vdW-DF2": -3.0, "RPBE": null, "ωB97M-V": -5.1}, "spread_in_decades": 3.4}]}, {"of": "Backwards from the path's end over the saddle. The molecule can desorb instead, so this doesn't rank gases by how readily they react.", "rates": [{"celsius": 150, "log10_per_second": {"r²SCAN+rVV10": -1.0, "CCSD(T) on a cluster": null, "HSE06-D3(BJ)": null, "rev-vdW-DF2": null, "RPBE": null, "ωB97M-V": -2.6}}, {"celsius": 250, "log10_per_second": {"r²SCAN+rVV10": 1.3, "CCSD(T) on a cluster": null, "HSE06-D3(BJ)": null, "rev-vdW-DF2": null, "RPBE": null, "ωB97M-V": null}}, {"celsius": 350, "log10_per_second": {"r²SCAN+rVV10": 2.9, "CCSD(T) on a cluster": null, "HSE06-D3(BJ)": null, "rev-vdW-DF2": null, "RPBE": null, "ωB97M-V": null}}]}]}, "states": {"about": "All of these are r²SCAN+rVV10's, unless a key names another method. An atom's number is its place in the cell, and a bonded neighbour is any atom within about 1.3 times the sum of the covalent radii, which at a saddle can be a mere contact. Energies count from the surface before the step, with any arriving gas far away. An imaginary wavenumber is from DFT's curvature along a direction that the optimiser's model gave, so its size is a lower limit. Stiff vibrations are the harmonic ones above 1300 cm⁻¹, of the atoms around the reacting bonds alone. A slab's gap and edges are those of the whole thin slab at its k-points, surface states and underside included, so they aren't the material's own. Where a molecule has no bound empty level, its LUMO is a state of its box. The dipole is the whole cell's, and is positive where its positive end is on top.", "in_order": [{"state": "the surface before the step", "is": "a minimum", "lengths_Å": {"F90–Si75": 1.56}, "bonded_neighbours_Å": {"Si75": "F90 1.56, O89 1.61, O80 1.61, O73 1.61", "F90": "Si75 1.56"}, "bader_charges_e": {"Si75": 3.37, "F90": -0.85}, "gap_eV": {"r²SCAN+rVV10": 6.57, "HSE06-D3(BJ)": 7.71}, "band_edges_from_the_vacuum_eV": {"r²SCAN+rVV10": {"highest_filled": -9.01, "lowest_empty": -2.44}, "HSE06-D3(BJ)": {"highest_filled": -9.99, "lowest_empty": -2.28}}, "dipole_e_Å": -1.03}, {"state": "the arriving gas", "is": "a molecule of HBr", "lengths_Å": {"H96–Br97": 1.42}, "stiff_vibrations_per_cm": [2637], "bonded_neighbours_Å": {"H96": "Br97 1.42", "Br97": "H96 1.42"}, "bader_charges_e": {"H96": 0.13, "Br97": -0.13}, "homo_lumo_gap_eV": {"r²SCAN+rVV10": 6.8, "HSE06-D3(BJ)": 7.32}}, {"state": "the path's start", "is": "a minimum", "energy_eV": -0.34, "lengths_Å": {"Br97–Si75": 3.93, "H96–F90": 3.4, "H96–Br97": 1.42, "F90–Si75": 1.57}, "stiff_vibrations_per_cm": [2613], "bonded_neighbours_Å": {"Si75": "F90 1.57, O89 1.61, O73 1.61, O80 1.61", "F90": "Si75 1.57", "H96": "Br97 1.42", "Br97": "H96 1.42"}, "bader_charges_e": {"Si75": 3.38, "F90": -0.86, "H96": 0.16, "Br97": -0.12, "sum over the atoms from the gas": 0.03}, "gap_eV": {"r²SCAN+rVV10": 5.84, "HSE06-D3(BJ)": 6.59}, "dipole_e_Å": -0.9}, {"state": "the saddle", "is": "a saddle", "energy_eV": 1.56, "lengths_Å": {"Br97–Si75": 2.57, "H96–F90": 1.08, "H96–Br97": 1.76, "F90–Si75": 1.85}, "angles_deg": {"H96–Br97–Si75": 58, "F90–Si75–Br97": 72, "Br97–H96–F90": 136, "Si75–F90–H96": 94}, "imaginary_wavenumber_per_cm": 259, "stiff_vibrations_per_cm": [1734], "bonded_neighbours_Å": {"Si75": "O73 1.61, O89 1.62, O80 1.63, F90 1.85, Br97 2.57", "F90": "H96 1.08, Si75 1.85", "H96": "F90 1.08, Br97 1.76", "Br97": "H96 1.76, Si75 2.57"}, "bader_charges_e": {"Si75": 3.27, "F90": -0.78, "H96": 0.61, "Br97": -0.57}, "gap_eV": {"r²SCAN+rVV10": 5.72, "HSE06-D3(BJ)": 6.49}, "dipole_e_Å": -0.78}, {"state": "the path's end", "is": "a minimum", "energy_eV": 0.44, "lengths_Å": {"Br97–Si75": 2.2, "H96–F90": 0.93, "H96–Br97": 2.5, "F90–Si75": 3.61}, "stiff_vibrations_per_cm": [3908], "bonded_neighbours_Å": {"Si75": "O73 1.61, O89 1.61, O80 1.61, Br97 2.20", "F90": "H96 0.93", "H96": "F90 0.93", "Br97": "Si75 2.20"}, "bader_charges_e": {"Si75": 3.26, "F90": -0.74, "H96": 0.71, "Br97": -0.71}, "gap_eV": {"r²SCAN+rVV10": 6.29, "HSE06-D3(BJ)": 7.07}, "dipole_e_Å": -0.92}, {"state": "the surface after the step", "is": "a minimum", "lengths_Å": {"Br97–Si75": 2.17}, "bonded_neighbours_Å": {"Si75": "O89 1.61, O80 1.62, O73 1.62, Br97 2.17", "Br97": "Si75 2.17"}, "bader_charges_e": {"Si75": 3.25, "Br97": -0.72}, "gap_eV": {"r²SCAN+rVV10": 5.94, "HSE06-D3(BJ)": 6.72}, "band_edges_from_the_vacuum_eV": {"r²SCAN+rVV10": {"highest_filled": -8.27, "lowest_empty": -2.33}, "HSE06-D3(BJ)": {"highest_filled": -8.88, "lowest_empty": -2.16}}, "dipole_e_Å": -0.94}, {"state": "the leaving gas", "is": "a molecule of HF", "lengths_Å": {"H96–F90": 0.92}, "stiff_vibrations_per_cm": [4092], "bonded_neighbours_Å": {"F90": "H96 0.92", "H96": "F90 0.92"}, "bader_charges_e": {"F90": -0.72, "H96": 0.72}, "homo_lumo_gap_eV": {"r²SCAN+rVV10": 9.74, "HSE06-D3(BJ)": 10.74}}]}, "structures": {"about": "Positions in Å of the reacting groups and the atoms that hold them, with the vacuum along +z. The minima and saddles are r²SCAN+rVV10's. The slab is periodic in its plane, so two bonded atoms may be printed a cell apart.", "the path's start": "O73 2.73 8.63 15.09; Si75 1.72 7.45 15.52; O80 0.31 8.07 15.99; O89 1.44 6.41 14.32; F90 2.34 6.66 16.73; H96 5.17 5.18 15.55; Br97 4.72 5.26 14.21", "the saddle": "O73 2.82 8.59 15.17; Si75 1.82 7.39 15.56; O80 0.37 8.02 15.96; O89 1.38 6.47 14.29; F90 2.12 7.36 17.38; H96 2.88 6.59 17.32; Br97 3.55 5.55 16.06", "the path's end": "O73 2.69 8.66 15.03; Si75 1.73 7.45 15.51; O80 0.30 8.04 15.96; O89 1.51 6.38 14.32; F90 3.88 9.49 17.57; H96 3.72 8.60 17.78; Br97 2.64 6.42 17.22"}, "notes_on_the_results": {"doubts": ["This is one patch of 1.5 nm² of one glass, whose sites differ from each other and from other patches'. It has strained small rings, and hollows about 5 Å deep. Its highest filled level lies at its back."]}, "run_times": ["search for a molecule's low forms with the learned potential OrbMol-v2, 2 runs (2 atoms): 9 to 16 s each on 8 vCPUs (AMD EPYC).", "search for the step's paths with the learned potential PET-MAD and D3(BJ) (97 atoms): 2,449 s on 16 vCPUs (AMD EPYC).", "r²SCAN+rVV10 relaxation, with the learned potential PET-MAD choosing the steps, 8 runs (95 to 97 atoms): 51 to 270 s each on 16 vCPUs (AMD EPYC, Intel Xeon).", "r²SCAN+rVV10 single point, with a search for lower electronic states, 11 runs (95 to 97 atoms): 55 to 291 s each on 16 vCPUs (AMD EPYC, AMD EPYC 9755, Intel Xeon).", "r²SCAN+rVV10 relaxation of a molecule in the DFT code, with the learned potential PET-MAD choosing the steps, 3 runs (2 atoms): 12 to 31 s each on 8 vCPUs (AMD EPYC, Intel Xeon).", "r²SCAN+rVV10 single point of a molecule in the DFT code, with a search for lower electronic states, 5 runs (2 atoms): 13 to 36 s each on 8 vCPUs (AMD EPYC, AMD EPYC 9755).", "r²SCAN+rVV10 search for saddles and their ends in the DFT code, with the learned potential PET-MAD choosing the steps (97 atoms): 1,080 s on 16 vCPUs (Intel Xeon).", "rev-vdW-DF2 single point of a molecule in the DFT code, with a search for lower electronic states, 4 runs (2 atoms): 12 to 19 s each on 8 vCPUs (AMD EPYC, AMD EPYC 9755).", "RPBE single point of a molecule in the DFT code, with a search for lower electronic states, 4 runs (2 atoms): 9 to 15 s each on 8 vCPUs (AMD EPYC, Intel Xeon).", "HSE06-D3(BJ) single point of a molecule in the DFT code, with a search for lower electronic states, 4 runs (2 atoms): 13 to 21 s each on 8 vCPUs (AMD EPYC, AMD EPYC 9755).", "ωB97M-V single point of a molecule in the DFT code, with a search for lower electronic states, 4 runs (2 atoms): 32 to 90 s each on 8 vCPUs (AMD EPYC, Intel Xeon).", "rev-vdW-DF2 single point, with a search for lower electronic states, 3 runs (95 atoms): 32 to 63 s each on 16 vCPUs (AMD EPYC, Intel Xeon).", "RPBE single point, with a search for lower electronic states, 3 runs (95 atoms): 28 to 70 s each on 16 vCPUs (AMD EPYC, Intel Xeon).", "HSE06-D3(BJ) single point, with a search for lower electronic states, 2 runs (95 atoms): 13 s each on one H200.", "ωB97M-V single point, with a search for lower electronic states, 2 runs (95 atoms): 22 to 24 s each on one H200.", "rev-vdW-DF2 single points on 4 structures in the DFT code, with a search for lower electronic states (97 atoms): 227 s on 16 vCPUs (AMD EPYC 9755).", "RPBE single points on 4 structures in the DFT code, with a search for lower electronic states (97 atoms): 390 s on 16 vCPUs (AMD EPYC 9755).", "HSE06-D3(BJ) single points on 4 structures in the DFT code, with a search for lower electronic states (97 atoms): 79 s on one H100.", "ωB97M-V single points on 4 structures in the DFT code, with a search for lower electronic states (97 atoms): 101 s on one H100.", "r²SCAN+rVV10 force constants by finite differences in the DFT code, 5 runs (95 to 97 atoms): 213 to 785 s each on 16 vCPUs (AMD EPYC, AMD EPYC 9755, Intel Xeon, Intel Xeon 6975P-C).", "r²SCAN+rVV10 force constants by finite differences in the DFT code, 2 runs (2 atoms): 31 to 47 s each on 8 vCPUs (AMD EPYC, AMD EPYC 9755).", "search for bound states with the learned potential PET-MAD and D3(BJ) (97 atoms): 259 s on 16 vCPUs (AMD EPYC).", "search for low forms with the learned potential PET-MAD and D3(BJ) (95 atoms): 1,011 s on 16 vCPUs (AMD EPYC).", "HSE06-D3(BJ) single point, with a search for lower electronic states (95 atoms): 794 s on 16 vCPUs (AMD EPYC).", "ωB97M-V single point, with a search for lower electronic states (95 atoms): 1,610 s on 16 vCPUs (Intel Xeon).", "r²SCAN+rVV10 relaxation of a molecule in the DFT code, with the learned potential OrbMol-v2 choosing the steps, 2 runs (2 atoms): 12 to 13 s each on 16 vCPUs (AMD EPYC).", "single points of a molecule or a capped cluster in HSE06-D3(BJ), ωB97M-V, r²SCAN+rVV10, in a triple-zeta basis, in the DFT code, 7 runs (2 to 10 atoms): 3 to 9 s each on 8 vCPUs (AMD EPYC, Intel Xeon).", "CCSD(T) of a molecule or a capped cluster in a triple-zeta basis, with MP2 in a quadruple-zeta one, in the DFT code, 3 runs (2 to 8 atoms): 4 to 15 s each on 8 vCPUs (AMD EPYC, Intel Xeon).", "CCSD(T) of a molecule or a capped cluster in a triple-zeta basis, with MP2 in a quadruple-zeta one, in the DFT code, 4 runs (8 to 10 atoms): 27 to 47 s each on 16 vCPUs (Intel Xeon)."]}